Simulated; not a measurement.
{"formula": "K2Li2IrO4", "space_group": "C2/m", "property": "refractive index and optical absorption", "method": {"name": "r²SCAN by independent particles, moved to HSE06's gap, without excitons, local fields, phonons or spin–orbit coupling", "program": "The DFT code (and the DFT code for the ground state's spin–orbit coupling)", "known_error": "We have no test on magnets, and in our tests on 54 other crystals with direct gaps over 1.2 eV, it missed the refractive index measured below the gap by 3% on average."}, "notes": ["Spin–orbit coupling, which is left out, may change the gap and this spectrum.", "The onsets share the error of HSE06's gap. In our one test on a magnet of a 4d or 5d metal HSE06's gap was about 2 eV wider than the measured one, and in 44 magnetic insulators of 3d metals it missed by 0.7 eV on average.", "Coordinates of k are in the reciprocal axes of the conventional cell.", "The remaining notes are on the crystal's structure and ground state.", "The ground state's two gaps alone don't show whether spin–orbit coupling has inverted the bands.", "The magnetic orders were compared without spin–orbit coupling, which is strong on Ir, and can change which is lowest.", "r²SCAN can choose the wrong magnetic order, or give one to a crystal that really has none."], "caution": "Some of these results are doubtful; see the notes after them.", "values": {"refractive_index_at_long_wavelengths": 2.3, "electronic_permittivity": 5.48, "refractive_index_at_589_nm": 1.5, "refractive_index_at_589_nm_by_polarisation": {"nearly perpendicular to the ac plane": 0.58, "at 14° from c": 1.89, "at 32° from a": 2.01}, "birefringence_at_long_wavelengths": 1.0, "birefringence_at_589_nm": 1.434, "abbe_number": null, "onset_of_direct_absorption_at_1_per_μm_eV": 1.56, "onset_above_band_gap_eV": 0.03, "onset_of_direct_absorption_at_10_per_μm_eV": 1.59, "direct_absorption_at_589_nm_per_μm": 24, "efficiency_of_an_ideal_solar_cell_0.5_μm_thick_by_direct_absorption_percent": 26.0}, "structure": {"cell": {"a": 11.671, "b": 3.277, "c": 5.947, "beta": 108.42}, "sites": [["K", "4i", 0.1358, 0, 0.5544], ["Li", "4i", 0.3211, 0, 0.003], ["Ir", "2a", 0, 0, 0], ["O", "4i", 0.1849, 0, 0.1433], ["O", "4i", 0.4855, 0, 0.2012]], "relaxed_in": "r²SCAN", "starting_structure": "a calculated one from the Alexandria database"}, "ground_state": {"method": "r²SCAN", "program": "The DFT code, and the DFT code for spin–orbit coupling, in r²SCAN's locally collinear form", "energy_above_hull_meV_per_atom": 44, "magnetic_order": "ferromagnetic", "kind_of_order_is_decided_in_this_method": false}, "notes_on_the_results": {"notes": ["Every transition is moved up by 1.34 eV, which makes the least direct gap 1.56 eV, as in HSE06. The band gap in HSE06 is 1.53 eV, and without phonons nothing is absorbed between the two.", "The transition across r²SCAN's least direct gap, at a point near k = (0.53, 0.24, 0.34), is weak: its Kane energy 2|p|²/m is 0.13 eV, as a mean over polarisations. No transition at that point up to 3.0 eV higher has a mean Kane energy of 1 eV. But absorption is strong just above that gap, so the transition across the least direct gap doesn't describe the edge.", "Some polarisation reaches 1 per μm at 1.56 eV, and at 1.79 eV all of them do, a spread of 0.23 eV. The first polarisation lies at 13° from b and the last at 8° from c, 88° apart.", "Up to 9 eV, the mean ε₂, smoothed by 0.1 eV, has 6 peaks, of which the lowest in energy and the most prominent are 8.9 at 1.7 eV, 2.2 at 5.4 eV, 5.4 at 7.0 eV and 6.8 at 8.1 eV.", "Light of 589 nm lies above the direct gap, so the index there is the real part of a complex one, which we haven't tested and which can change fast with the wavelength. The mean index doesn't rise from 656 nm to 486, where it is 2.34 and 1.50, so it has no Abbe number.", "The mean indices, the absorption, its onsets and the efficiency are from n and k averaged over the three principal polarisations, whose permittivities are the eigenvalues of the complex tensor. The electronic permittivity is the mean of those eigenvalues in the static limit, and so needn't be the mean index squared. At 589 nm the three polarisations have indices of 0.58, 1.91 and 1.99, and coefficients 4πk/λ of 65, 0.73 and 4.7 per μm. The principal polarisations aren't all linear here, so their indices differ from those of linear ones, which give the birefringence. The onsets that are given for single polarisations are for linear ones, which needn't be these. Where the polarisations differ much, a real film or powder can be far from their mean, depending on its grains' size and orientation. For the first polarisation, ε₁ is negative, and a flat face would reflect 80% of the light, so the coefficient says how fast light dies away inside the crystal, and not how much of a beam is absorbed. Strong transitions at lower photon energies push at least one polarisation's ε₁ near or below zero there. Local fields and those transitions' lifetimes would move and weaken that resonance, so the values at this wavelength are only rough.", "Sunlight (AM1.5G) offers 27.9 mA/cm² above the band gap of 1.53 eV, of which a film 500 nm thick on a mirror, with no reflection at its front, absorbs 23.0. With only the radiative loss of a perfect absorber with that gap, a film's efficiency would be 26.0%. That is as uncertain as the absorption near the edge.", "The shift exceeds the gap that it corrects, so the strength of the absorption near the edge is uncertain. Where that absorption is strong, the index is uncertain too, even at long wavelengths. In a magnet one shift for all transitions is crude, and those within an ion's own shell, which colour many such crystals, are missing. Its magnetic order, with its orbitals, has less symmetry than the given structure, and so adds to any difference between polarisations. Domains, or warmth, would average that part out. If p, d or f levels of Ir form a band edge, spin–orbit coupling mixes them, which can brighten a weak or forbidden transition, though not one that parity forbids, and can shrink the spread between polarisations.", "HSE06 can hold up moments and open a false gap in a compound of a 4d or 5d metal that is really a metal, as many ruthenates and molybdates are.", "The remaining notes are on the crystal's structure and ground state.", "The magnetic order is undecided, since an order that lay near or below parallel spins in rougher runs has no final run on this structure.", "A distortion to a lower symmetry strains the crystal by up to 0.9% and shifts atoms by up to 0.02 Å, which is averaged out in the structure that is given.", "Without a U, the gap in r²SCAN of a compound with moments on an open d shell can be several times too narrow.", "Spin–orbit coupling takes the ground state's largest spin moment from 0.48 to 0.33 μB.", "The two runs' gaps are 0.33 eV with the coupling and 0.21 eV without it. The gap with the coupling is given as it stands, so its difference from the ground state's own gap includes the change of PAW data. The spins' common axis was held where it started, and another may be lower in energy.", "With spin–orbit coupling, Ir's spin density can point many ways within each atom, and r²SCAN has no unique form for that. The run with it takes the locally collinear form, which follows the spin's direction at each point. The gap and Ir's spin can depend strongly on that choice, and on the code. The projected form, which is the DFT code's default and takes only the spin along one axis, tends to give narrower gaps, and the multicollinear form wider ones. None is known to be the most accurate."]}, "run_times": {"this_property": ["HSE06 single point with band energies (9 atoms, 72 k-points, bands at 10 k-points, spin-polarised): 47 s on 16 vCPUs (Intel Xeon).", "r²SCAN single point with independent-particle optics (9 atoms, 396 k-points, 64 bands, k·p interpolation between the k-points, spin-polarised): 41 s on 16 vCPUs (Intel Xeon).", "r²SCAN single point with independent-particle optics (9 atoms, 396 k-points, 1 k-point for the optics, 16 empty bands, spin-polarised): 32 s on 16 vCPUs (Intel Xeon).", "Together these used 32 vCPU-minutes."]}}